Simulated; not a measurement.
{"formula": "MgHgSnS4", "space_group": "Imma", "property": "refractive index and optical absorption", "method": {"name": "r²SCAN by independent particles, moved to HSE06's gap, without excitons, local fields, phonons or spin–orbit coupling", "program": "dft", "known_error": "In our tests on 54 crystals with direct gaps over 1.2 eV, it missed the refractive index measured below the gap by 3% on average, while Abbe numbers were about a quarter too high, and absorption near the edge was often only half the measured."}, "notes": ["If p, d or f levels of Hg form a band edge, spin–orbit coupling mixes them, which can shrink the spread between polarisations.", "The onsets share the error of HSE06's gap. In our tests on 150 semiconductors to which it gave 1 to 4 eV, HSE06 missed the measured gap by 0.3 eV on average, and was up to about 1 eV too narrow in ionic ones."], "caution": "Some of these results are doubtful; see the notes after them.", "structure": {"cell": {"a": 7.618, "b": 7.727, "c": 10.667}, "sites": [["Mg", "4c", 0.25, 0.25, 0.25], ["Hg", "4e", 0, 0.25, 0.6524], ["Sn", "4a", 0, 0, 0], ["S", "8h", 0, 0.0296, 0.236], ["S", "8i", 0.2312, 0.25, 0.0048]], "relaxed_in": "r²SCAN", "starting_structure": "a calculated one from the Alexandria database"}, "values": {"refractive_index_at_long_wavelengths": 2.65, "electronic_permittivity": 7.01, "refractive_index_at_589_nm": 2.83, "refractive_index_at_589_nm_by_polarisation": {"along a": 2.74, "along b": 2.9, "along c": 2.86}, "birefringence_at_long_wavelengths": 0.103, "birefringence_at_589_nm": 0.166, "abbe_number": null, "onset_of_direct_absorption_at_1_per_μm_eV": 1.51, "onset_above_band_gap_eV": 0.11, "onset_of_direct_absorption_at_10_per_μm_eV": 2.92, "direct_absorption_at_589_nm_per_μm": 5.5, "efficiency_of_an_ideal_solar_cell_0.5_μm_thick_by_direct_absorption_percent": 29.9}, "ground_state": {"method": "r²SCAN", "program": "dft", "energy_above_hull_meV_per_atom": 3, "magnetic_order": "none"}, "notes_on_the_results": {"notes": ["Every transition is moved up by 0.51 eV, which makes the least direct gap 1.41 eV, as in HSE06. That is also its band gap, to within 0.02 eV.", "The transition across r²SCAN's least direct gap, at Γ, is allowed: its Kane energy 2|p|²/m is 2.14 eV, as a mean over polarisations (6.4 along a, 0.00 along b and 0.00 along c). Another strong transition lies only 0.12 eV higher, and isn't counted.", "Some polarisation reaches 1 per μm at 1.43 eV, and at 1.56 eV all of them do, a spread of 0.13 eV. By axis, it is first reached at 1.43 eV along a, 1.56 eV along b and 1.53 eV along c.", "Up to 8 eV, the mean ε₂, smoothed by 0.1 eV, has peaks of 7.3 at 4.0 eV and 9.7 at 6.7 eV.", "Light of 589 nm lies above the direct gap, so the index there is the real part of a complex one, which we haven't tested and which can change fast with the wavelength. The mean index rises by 0.0286 from 656 to 486 nm, for an Abbe number of 64.0, which doesn't count, since the crystal absorbs at or near those wavelengths.", "Sunlight (AM1.5G) offers 32.8 mA/cm² above the band gap of 1.40 eV, of which a film 500 nm thick on a mirror, with no reflection at its front, absorbs 29.5. With only the radiative loss of a perfect absorber with that gap, a film's efficiency would be 29.9%.", "The remaining notes are on the crystal's structure and ground state.", "Without spin–orbit coupling, a narrow gap in r²SCAN of a compound of Sb, Te, Hg or Tl can be too wide as well as too narrow."]}, "run_times": {"this_property": ["HSE06 single point with band energies (14 atoms, 48 k-points, bands at 5 k-points): 25 s on 16 vCPUs (Intel Xeon).", "r²SCAN single point with independent-particle optics (14 atoms, 5×5×5 k-mesh, 127 bands, k·p interpolation between the k-points): 83 s on 4 vCPUs (Intel Xeon).", "r²SCAN single point with independent-particle optics (14 atoms, 5×5×5 k-mesh, 1 k-point for the optics, 21 empty bands): 35 s on 4 vCPUs (Intel Xeon).", "Together these used 15 vCPU-minutes."]}}